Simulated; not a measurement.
{"formula": "Zr3AlN", "space_group": "Cmcm", "property": "a calculation that gave no result", "of": {"calculation": "a search for hops in a learned potential", "settings": {"ion": "N", "by": "interstitial"}}, "method": {"name": "a search for hops in a learned potential, for the crystal as relaxed in r²SCAN", "program": "UPET 0.3.1, and the DFT code"}, "structure": {"cell": {"a": 3.37, "b": 11.54, "c": 8.996}, "sites": [["Zr", "4c", 0, 0.0451, 0.25], ["Zr", "8f", 0, 0.3733, 0.0422], ["Al", "4c", 0, 0.7474, 0.25], ["N", "4a", 0, 0, 0]], "relaxed_in": "r²SCAN", "starting_structure": "a calculated one from the Materials Project"}, "ground_state": {"method": "r²SCAN", "program": "dft", "energy_above_hull_meV_per_atom": 0, "magnetic_order": "none"}, "notes_on_the_results": {"notes": ["No barrier is given for interstitial N, since the search in the learned potential failed to reach the saddle of a hop that may decide the barrier, and a second search, in PET-OMat, gave no sound path either. So DFT had no sound path to calculate. The search ran in the learned potential PET-MAD, in a supercell of 60 atoms that repeats every 10.1 Å, with the crystal's lattice held. The interstitial and its saddles were then relaxed again in a cell of 300 atoms (18.0 Å), whose energies are given. The interstitial can rest in several forms. Form A is at (0.00, 0.12, 0.75), with 1 Al at 1.84 Å and 5 Zr at 2.16 to 2.33 Å. Form B, which is 0.12 eV higher, is at (0.00, 0.20, 0.12), with 2 Al at 2.08 Å and 4 Zr at 2.12 to 2.31 Å. Form C, which is 0.50 eV higher, is at (0.50, 0.09, 0.75), with 4 Zr at 2.05 to 2.17 Å and 2 Al at 2.53 Å. Energies are counted from the interstitial's lowest form. The interstitial's lowest hops are one from form A to form C, of 1.72 Å in the ab plane, with its saddle at 1.15 eV; one from form B to form B, of 2.28 Å along c, at 1.24 eV; one from form B to form B, of 3.37 Å along a, at 1.33 eV; one from form B to form B, of 2.99 Å, at 1.51 eV; one from form B to form C, of 3.93 Å, at 1.73 eV. Of 37 candidate hops, 18 were followed to a saddle, and 8 of those proved to be several hops in a row. As the potential relaxes them, without DFT, the hops that it followed to a saddle cross the crystal along a at 1.15 eV, which is at best an upper limit. That figure doesn't count as a value. Halfway along, and roughly relaxed by the potential in the smaller cell, one hop whose saddle wasn't reached lies at 1.23 eV. The search broke down there, so that is no result. Its band had its highest image at 13.95 eV when given up, which is no result either. The search was then repeated with PET-OMat as the potential. As the potential relaxes them, without DFT, the hops that it followed to a saddle cross the crystal along a at 1.15 eV, which is at best an upper limit. That figure doesn't count as a value. Halfway along, and roughly relaxed by the potential in the smaller cell, one hop whose saddle wasn't reached lies at 0.72 eV. The search broke down there, so that is no result. Its band had its highest image at 9.35 eV when given up, which is no result either. Every barrier, place, length and energy here, but the perfect crystal's, comes from structures that the learned potential relaxed and DFT didn't. Fixed settings of the search for hops, unless a run says otherwise: BFGS relaxes the defect's forms to 0.015 eV/Å or for 150 steps, whichever comes first. Each hop is first relaxed halfway along, in up to 5 of the roomiest ways past the atoms in between. Only hops that may bear on a barrier, and a few more, get a band, by one of those ways. Another way gets one only if its middle lies below that band's top, so a lower way can be missed. A band starts with 5 to 9 images between its ends, and has springs of 1 eV/Å² and the improved tangent. FIRE moves it to 0.3 eV/Å or for 25 steps, and then, with its top image climbing and looser limits for the others, to 0.04 eV/Å or for 80 steps. A band that passes a resting place is split there. A top image that hasn't settled is then moved on its own, by BFGS. A hop is given up if its ends relax to other places, if over 0.12 eV/Å is left on its top image, or if an atom jumps over 2.2 Å between images. In a larger cell BFGS relaxes each form and saddle to 0.01 eV/Å or for 110 steps, with a saddle kept from moving along its band. Any band still running 120 minutes into the search is stopped, and so is any relaxation at 180 minutes. Within one search, any second potential only recalculates the energies, with no atom moved, and its figures aren't given here."]}, "run_times": {"this_calculation": ["The learned potential PET-MAD, relaxations and nudged elastic bands for an interstitial's hops, then single points of the smaller cell in PET-OMat (61 atoms, at least 18 paths, minima and saddles relaxed again with 301 atoms): 76 min on 16 vCPUs (AMD EPYC).", "The learned potential PET-OMat, relaxations and nudged elastic bands for an interstitial's hops, then single points of the smaller cell in PET-MAD (61 atoms, at least 17 paths, minima and saddles relaxed again with 301 atoms): 44 min on 16 vCPUs (Intel Xeon).", "Together these used 32 vCPU-hours."]}}